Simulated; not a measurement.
{"formula": "K2Ag2SiS4", "space_group": "Fddd", "property": "electric field gradients and quadrupole couplings", "method": {"name": "r²SCAN", "program": "dft", "known_error": "In our tests on 74 crystals, 83 quadrupole couplings of various elements lay typically 10% from the measured ones, and within 25% four times in five, though small ones can be far off."}, "notes": ["The gradients are for atoms at rest. Vzz is the tensor's principal value of largest size. A coupling is the size of eQVzz/h, for the isotope's tabulated quadrupole moment Q (Stone, IAEA, INDC(NDS)-0833, 2021).", "The remaining notes are on the crystal's structure and ground state.", "r²SCAN puts Cu's and Ag's filled d levels too high, so such a compound's gap is typically 0.6 to 1.1 eV too narrow, and can close."], "caution": "Some of these results are doubtful; see the notes after them.", "structure": {"origin_choice": 2, "cell": {"a": 6.337, "b": 13.265, "c": 21.001}, "sites": [["K", "16g", 0.125, 0.125, 0.3116], ["Ag", "16g", 0.125, 0.125, 0.5528], ["Si", "8a", 0.125, 0.125, 0.125], ["S", "32h", 0.0604, 0.276, 0.4333]], "relaxed_in": "r²SCAN", "starting_structure": "a guess, made by putting other elements into another crystal's structure, and relaxing or resizing it with learned potentials"}, "values": {"sites": {"K": {"Vzz_1e21_V_per_m2": -1.75, "asymmetry": 0.72, "Vzz_axis": "along c", "isotope": "39K", "quadrupole_coupling_size_MHz": 2.56, "highest_NQR_line_MHz": 1.38}, "Ag": {"Vzz_1e21_V_per_m2": -20.5, "asymmetry": 0.34}, "Si": {"Vzz_1e21_V_per_m2": -0.42, "asymmetry": 0.3}, "S": {"Vzz_1e21_V_per_m2": 9.66, "asymmetry": 0.96, "isotope": "33S", "quadrupole_coupling_size_MHz": 16.2, "highest_NQR_line_MHz": 9.27}}}, "ground_state": {"method": "r²SCAN", "program": "dft", "energy_above_hull_meV_per_atom": 0, "magnetic_order": "none"}, "notes_on_the_results": {"notes": ["Where the asymmetry is near 1, Vzz's sign and axis say little."]}, "run_times": {"this_property": ["r²SCAN single point with electric field gradients (18 atoms, 96 k-points): 29 s on 4 vCPUs (Intel Xeon)."]}}